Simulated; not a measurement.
{"series": "on bare Pt(111): Ti(NMe₂)₄ loses one NMe₂ after another, the first as it arrives from the gas", "what_changes": "the number of ligands already lost", "about": "These values are gathered from the members' own records, and the series may have further members that aren't given here. A pair of members is compared in the methods that have both. The methods disagree on it if two put it in opposite orders, each by more than any stated margin, and it's otherwise too close to tell if one is within that margin. Signs are counted likewise. A percentage is null where the mean size is within the margin. Agreement between methods doesn't show that they're right.", "quantities": [{"quantity": "the reaction energy, in eV", "methods_and_checks": [{"for": ["0"], "about": "Plane-wave PAW DFT on slabs in the DFT code, with no zero-point terms. A learned potential proposed the structures, r²SCAN+rVV10 converged them, and any other method is a single point on those. This sort of step missed our check against measurements. Against 10 barriers from the gas to the dissociation of H₂, CH₄ and NH₃ on elemental metals, derived from experiments, r²SCAN+rVV10 was off by 0.34 eV on average (55% of their mean size), and too low in 9. Of 24 differences over 0.3 eV between those cases, r²SCAN+rVV10 had the right sign in 24, and was off by 0.26 eV (35%) on average. Most of the references are for a rigid face, where ours relaxes. That of H₂ on Ru is on the way in from the gas, where ours is a later saddle. No precursor was checked. RPBE has no dispersion term, so can put a state that dispersion binds, as it does a large adsorbed molecule, far too high. The methods' agreement is therefore also counted without it."}, {"for": ["1"], "about": "Plane-wave PAW DFT on slabs in the DFT code, with no zero-point terms. A learned potential proposed the structures, r²SCAN+rVV10 converged them, and any other method is a single point on those. This sort of step hasn't been checked against measurements. Where 17 of our saddles' energies from the gas were set against experiments, mostly for small molecules on silicon and metals, r²SCAN+rVV10 was off by 0.38 eV on average (70% of their mean size), and too low in 16. On the same structures the error was 0.30 eV (55%) in rev-vdW-DF2, 0.28 eV (51%) in RPBE. RPBE has no dispersion term, so can put a state that dispersion binds, as it does a large adsorbed molecule, far too high. The methods' agreement is therefore also counted without it."}], "members": [{"member": "0", "note": "Its own record lists a doubt.", "r²SCAN+rVV10": -3.6, "rev-vdW-DF2": -2.77, "RPBE": 0.77}, {"member": "1", "note": "Its own record lists a doubt.", "r²SCAN+rVV10": 0.57, "rev-vdW-DF2": 0.55, "RPBE": 0.43}], "agreement": {"margin": 0.03, "all methods but RPBE": {"on_each_member's_sign": {"agree": 2, "disagree": 0}, "on_each_pair's_order": {"agree": 1, "disagree": 0}}, "all methods": {"on_each_member's_sign": {"agree": 1, "disagree": 1}, "on_each_pair's_order": {"agree": 0, "disagree": 1}}, "rev-vdW-DF2 against r²SCAN+rVV10": {"on_each_member's_sign": {"agree": 2, "disagree": 0}, "on_each_pair's_order": {"agree": 1, "disagree": 0}, "mean_difference": 0.405, "mean_absolute_difference_as_percent_of_the_mean_size": 20.4, "mean_absolute_difference_in_changes_between_members_as_percent_of_their_mean_size": 20.4}, "RPBE against r²SCAN+rVV10": {"on_each_member's_sign": {"agree": 1, "disagree": 1}, "on_each_pair's_order": {"agree": 0, "disagree": 1}, "mean_difference": 2.12, "mean_absolute_difference_as_percent_of_the_mean_size": 108.2, "mean_absolute_difference_in_changes_between_members_as_percent_of_their_mean_size": 108.2}}}]}